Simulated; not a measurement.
{"material": "Pd₃Pb on InAlAs₂(001)", "family": "metallic compounds on III–V and II–VI semiconductors", "design": {"semiconductor": "InAlAs2", "face": "(001)", "contact": "Pd3Pb"}, "name": "Pd₃Pb on InAlAs₂(001)", "semiconductor": "InAlAs2", "semiconductor_face": "(001)", "contact": "Pd3Pb", "contact_structure": "relaxed from COD 1538795", "contact_space_group": "Pm-3m", "spin": "none, so any magnetic order is left out", "terminating_element": null, "segregated_element": null, "method": "Periodic cells of alternating semiconductor and contact, each with two interfaces and its own orientation of the contact, which takes the strain. The learned potential PET-MAD chose each cell's endings and arrangement. Our DFT code then relaxed all but the semiconductor's middle in r²SCAN (PAW, 480 eV). A barrier joins r²SCAN's Fermi level to the bulk's HSE06 band edges through the electrostatic potential in that middle, with spin–orbit coupling in the valence edge. It and the interface energy are means of the cell's two interfaces. The interface energy is against the bulk semiconductor and the strained contact, whose strain energy is the learned potential's, at the chemical potentials given, which are in the middle of any range that is left free, and against the pure element for any added atoms. That with no reservoir has each cell at the potentials that favour it least, of those that the two crystals allow with the difference between the two mixed elements held as given. A relaxation has settled once its forces are under 0.12 eV/Å and the next step promises under 0.03 eV, or once they are under 0.35 eV/Å and two steps have gained under 0.03 eV.", "check_against_measurements": {"summary": "This method failed its comparison with measurements on such contacts. Against 47 published barriers of cleanly laid contacts on III–V crystals, nearly all pure metals and two on an antimony-covered face, it was 0.30 eV off (root mean square), and 0.19 eV too low on average. The difference between two contacts on one crystal was 0.22 eV off, which is worse than the 0.17 eV of predicting none, though the difference between two semiconductors under one metal did beat that. These compounds, the ordered alloys and interface energies are unchecked. So these values are this method's, and aren't known to be a real contact's.", "properties": {}}, "notes": ["arsenic's chemical potential is against its layers as r²SCAN relaxed them, which lie much further apart than in grey arsenic", "every interface is clean and at 0 K; the search lets the outer 3 to 4 Å of each crystal mix, which for a reactive metal can take up most or all of the contact, as that may be only 11 Å thick", "the search is short and can miss the lowest arrangement, and the barriers have no image lowering or band bending", "the k-mesh is shifted to leave out the zone's centre, so states at a band's very edge aren't sampled; a negative barrier means that the Fermi level lies in the band, and its size is rough", "VASP supplied the band edges' small steps from the k-mesh to the true extrema, and the spin–orbit shift", "the two mixed elements' chemical potentials differ as the energies of formation of InAs and AlAs do, or as nearly as the contact allows", "InAlAs₂ is an ordered crystal, which stands for the alloy with equal parts"], "caution": "Some of these results are doubtful; see the notes after them.", "electron_barrier_eV": 0.61, "hole_barrier_eV": 0.75, "hse06_band_gap_eV": 1.36, "interface_energy_J_per_m2": 0.32, "interface_energy_with_no_reservoir_J_per_m2": 0.71, "values_are": "means over the cells", "cells_without_a_result": 0, "barrier_standard_error_eV": 0.16, "barrier_standard_error_is": "from these cells' scatter", "chemical_potentials_against_the_elements_eV": {"In": -0.37, "Al": -0.85, "As": -0.37, "Pd": -0.22, "Pb": -0.65}, "cells": [{"contact_face": "(100)", "contact_strains_percent": [2.1, 2.1], "area_angstrom2": 69.1, "formula": "Al20As32In16Pb12Pd48", "electron_barrier_eV": 0.45, "hole_barrier_eV": 0.91, "interface_energy_J_per_m2": 0.2, "depth_of_the_deepest_atom_whose_bonding_differs_from_the_bulks_angstrom": 4.2, "k_mesh": [4, 4, 1], "largest_force_eV_per_angstrom": 0.046, "relaxation_settled": true, "thickest_mixed_layer_angstrom": 0.5, "contact_atoms": 60, "contact_atoms_over_3.6_angstrom_from_the_semiconductors": 32, "structure_from_the_learned_potential": {"lattice_angstrom": [[8.311, 0.0, 0.0], [0.0, 8.311, 0.0], [-0.018, 4.127, 39.003]], "species": ["Pb", "Pb", "Pd", "Pd", "Pd", "Pd", "Pb", "Pb", "Pd", "Pd", "Pd", "Pd", "Pd", "Pd", "Pd", "Pd", "Al", "Al", "Al", "Al", "Pd", "Pd", "As", "As", "As", "As", "In", "In", "In", "In", "As", "As", "As", "As", "Al", "Al", "Al", "Al", "As", "As", "As", "As", "In", "In", "In", "In", "As", "As", "As", "As", "Al", "Al", "Al", "Al", "As", "As", "As", "As", "In", "In", "In", "In", "As", "As", "As", "As", "Al", "Al", "Al", "Al", "As", "As", "As", "As", "In", "In", "In", "In", "As", "As", "As", "As", "Pd", "Pd", "Al", "Al", "Al", "Al", "Pd", "Pd", "Pd", "Pd", "Pd", "Pd", "Pd", "Pd", "Pd", "Pd", "Pd", "Pb", "Pd", "Pb", "Pb", "Pb", "Pd", "Pd", "Pd", "Pd", "Pd", "Pd", "Pd", "Pd", "Pb", "Pb", "Pb", "Pb", "Pd", "Pd", "Pd", "Pd", "Pd", "Pd", "Pd", "Pd", "Pd", "Pd", "Pd", "Pd"], "cartesian_positions_angstrom": [[2.081, 2.082, -16.844], [2.079, 6.236, -16.839], [8.234, 8.315, -16.866], [4.239, 4.156, -16.865], [4.24, 8.316, -16.864], [8.235, 4.158, -16.865], [6.235, 6.237, -16.788], [6.234, 2.08, -16.783], [2.084, 0.008, -14.974], [2.083, 4.157, -14.973], [4.198, 6.235, -14.848], [8.279, 2.08, -14.849], [8.272, 6.237, -14.852], [4.191, 2.08, -14.841], [6.241, 4.158, -14.663], [6.242, 8.316, -14.663], [4.03, 8.314, -13.361], [4.027, 4.162, -13.359], [0.148, 4.16, -13.355], [0.152, 8.316, -13.353], [2.07, 6.24, -13.028], [2.067, 2.083, -13.0], [6.249, 8.317, -12.032], [6.246, 4.16, -12.031], [2.101, 4.175, -11.63], [2.109, 8.308, -11.629], [6.236, 6.24, -10.416], [6.235, 2.084, -10.412], [2.078, 2.088, -9.969], [2.078, 6.243, -9.946], [4.279, 2.085, -8.616], [8.193, 2.086, -8.615], [4.287, 6.24, -8.61], [8.186, 6.242, -8.609], [-0.03, 0.01, -7.251], [-0.03, 4.162, -7.251], [4.192, 8.32, -7.252], [4.193, 4.161, -7.251], [6.237, 0.001, -5.885], [6.237, 4.155, -5.885], [2.081, 0.0, -5.94], [2.081, 4.156, -5.94], [6.233, 6.233, -4.298], [6.233, 2.078, -4.298], [2.078, 6.233, -4.298], [2.078, 2.078, -4.298], [0.0, 6.233, -2.695], [0.0, 2.078, -2.695], [4.156, 6.233, -2.695], [4.156, 2.078, -2.695], [0.0, 0.0, -1.348], [0.0, 4.156, -1.348], [4.156, 8.311, -1.348], [4.156, 4.156, -1.348], [6.233, 0.0, 0.0], [6.233, 4.156, 0.0], [2.078, 0.0, 0.0], [2.078, 4.156, 0.0], [6.233, 6.233, 1.603], [6.233, 2.078, 1.603], [2.078, 6.233, 1.603], [2.078, 2.078, 1.603], [0.0, 6.233, 3.206], [0.0, 2.078, 3.206], [4.156, 6.233, 3.206], [4.156, 2.078, 3.206], [0.0, 0.0, 4.554], [0.0, 4.156, 4.554], [4.156, 8.311, 4.554], [4.156, 4.156, 4.554], [6.233, -0.073, 5.919], [6.233, 4.223, 5.919], [2.077, 0.065, 5.92], [2.077, 4.083, 5.92], [6.236, 2.077, 7.364], [2.081, 6.232, 7.37], [2.076, 2.073, 7.62], [6.232, 6.23, 7.621], [4.359, 2.04, 9.237], [8.098, 2.041, 9.253], [0.209, 6.194, 9.251], [3.938, 6.198, 9.267], [6.23, 6.256, 10.301], [2.074, 2.105, 10.308], [8.277, 8.276, 10.724], [4.117, 4.11, 10.724], [4.157, 8.295, 10.725], [0.008, 4.126, 10.726], [4.124, 6.207, 12.16], [6.217, 4.114, 12.179], [8.309, 6.208, 12.182], [8.283, 2.05, 12.176], [2.061, 8.273, 12.185], [4.149, 2.052, 12.198], [6.216, 8.319, 12.223], [2.061, 4.162, 12.232], [4.137, 8.28, 14.226], [4.151, 4.141, 14.226], [8.284, 4.133, 14.226], [6.214, 6.205, 14.145], [8.298, 8.287, 14.226], [2.058, 2.049, 14.152], [6.221, 2.066, 14.176], [2.065, 6.222, 14.172], [4.142, 2.054, 16.178], [4.137, 6.21, 16.187], [8.293, 2.054, 16.184], [8.299, 6.21, 16.182], [2.064, 4.135, 16.174], [2.063, 8.285, 16.185], [6.219, 4.129, 16.196], [6.219, 8.29, 16.185], [2.063, 2.055, 18.179], [2.062, 6.207, 18.181], [6.217, 2.051, 18.173], [6.219, 6.21, 18.171], [4.123, 4.129, 18.18], [4.126, 8.289, 18.18], [8.314, 4.131, 18.18], [8.31, 8.287, 18.18], [4.147, 2.053, 20.176], [4.149, 6.208, 20.173], [8.29, 2.053, 20.175], [8.288, 6.209, 20.175], [2.065, 4.13, 20.208], [2.064, 8.287, 20.206], [6.22, 4.132, 20.142], [6.22, 8.285, 20.145]]}, "structure_relaxed_in_r2scan": {"lattice_angstrom": [[8.311, 0.0, 0.0], [0.0, 8.311, 0.0], [-0.02, 4.129, 38.972]], "species": ["Pb", "Pb", "Pd", "Pd", "Pd", "Pd", "Pb", "Pb", "Pd", "Pd", "Pd", "Pd", "Pd", "Pd", "Pd", "Pd", "Al", "Al", "Al", "Al", "Pd", "Pd", "As", "As", "As", "As", "In", "In", "In", "In", "As", "As", "As", "As", "Al", "Al", "Al", "Al", "As", "As", "As", "As", "In", "In", "In", "In", "As", "As", "As", "As", "Al", "Al", "Al", "Al", "As", "As", "As", "As", "In", "In", "In", "In", "As", "As", "As", "As", "Al", "Al", "Al", "Al", "As", "As", "As", "As", "In", "In", "In", "In", "As", "As", "As", "As", "Pd", "Pd", "Al", "Al", "Al", "Al", "Pd", "Pd", "Pd", "Pd", "Pd", "Pd", "Pd", "Pd", "Pd", "Pd", "Pd", "Pb", "Pd", "Pb", "Pb", "Pb", "Pd", "Pd", "Pd", "Pd", "Pd", "Pd", "Pd", "Pd", "Pb", "Pb", "Pb", "Pb", "Pd", "Pd", "Pd", "Pd", "Pd", "Pd", "Pd", "Pd", "Pd", "Pd", "Pd", "Pd"], "cartesian_positions_angstrom": [[2.081, 2.081, -16.834], [2.08, 6.235, -16.829], [8.227, 8.314, -16.874], [4.247, 4.156, -16.871], [4.25, 8.316, -16.871], [8.23, 4.158, -16.873], [6.235, 6.236, -16.761], [6.234, 2.08, -16.756], [2.084, 0.006, -14.984], [2.083, 4.155, -14.982], [4.186, 6.236, -14.857], [8.286, 2.08, -14.859], [8.281, 6.236, -14.863], [4.18, 2.08, -14.848], [6.239, 4.156, -14.67], [6.24, 8.315, -14.669], [4.056, 8.312, -13.371], [4.055, 4.161, -13.37], [0.124, 4.158, -13.368], [0.127, 8.314, -13.367], [2.063, 6.238, -13.027], [2.059, 2.08, -13.001], [6.25, 8.314, -12.012], [6.248, 4.158, -12.012], [2.109, 4.168, -11.666], [2.113, 8.305, -11.664], [6.236, 6.236, -10.418], [6.235, 2.081, -10.417], [2.076, 2.082, -10.01], [2.076, 6.236, -9.992], [4.27, 2.08, -8.62], [8.198, 2.08, -8.617], [4.276, 6.235, -8.615], [8.193, 6.235, -8.612], [-0.025, 0.003, -7.258], [-0.025, 4.156, -7.258], [4.186, 8.314, -7.26], [4.186, 4.156, -7.26], [6.235, 0.001, -5.876], [6.235, 4.155, -5.876], [2.08, 0.001, -5.925], [2.08, 4.156, -5.925], [6.233, 6.233, -4.298], [6.233, 2.078, -4.298], [2.078, 6.233, -4.298], [2.078, 2.078, -4.298], [0.0, 6.233, -2.695], [0.0, 2.078, -2.695], [4.156, 6.233, -2.695], [4.156, 2.078, -2.695], [0.0, 0.0, -1.348], [0.0, 4.156, -1.348], [4.156, 8.311, -1.348], [4.156, 4.156, -1.348], [6.233, 0.0, 0.0], [6.233, 4.156, 0.0], [2.078, 0.0, 0.0], [2.078, 4.156, 0.0], [6.233, 6.233, 1.603], [6.233, 2.078, 1.603], [2.078, 6.233, 1.603], [2.078, 2.078, 1.603], [0.0, 6.233, 3.206], [0.0, 2.078, 3.206], [4.156, 6.233, 3.206], [4.156, 2.078, 3.206], [0.0, 0.0, 4.554], [0.0, 4.156, 4.554], [4.156, 8.311, 4.554], [4.156, 4.156, 4.554], [6.233, -0.066, 5.917], [6.233, 4.215, 5.915], [2.078, 0.06, 5.917], [2.078, 4.09, 5.919], [6.234, 2.077, 7.4], [2.079, 6.233, 7.403], [2.078, 2.071, 7.63], [6.233, 6.226, 7.627], [4.368, 2.042, 9.264], [8.094, 2.042, 9.271], [0.21, 6.196, 9.265], [3.941, 6.197, 9.273], [6.232, 6.274, 10.268], [2.077, 2.119, 10.273], [8.277, 8.277, 10.721], [4.108, 4.117, 10.721], [4.16, 8.288, 10.721], [0.018, 4.127, 10.721], [4.135, 6.209, 12.177], [6.218, 4.134, 12.17], [8.302, 6.209, 12.195], [8.288, 2.053, 12.185], [2.062, 8.29, 12.18], [4.149, 2.054, 12.203], [6.218, 8.306, 12.228], [2.062, 4.15, 12.239], [4.137, 8.283, 14.243], [4.153, 4.139, 14.243], [8.283, 4.132, 14.243], [6.215, 6.203, 14.148], [8.299, 8.29, 14.243], [2.059, 2.047, 14.153], [6.222, 2.071, 14.127], [2.067, 6.227, 14.129], [4.146, 2.055, 16.17], [4.137, 6.21, 16.18], [8.29, 2.055, 16.178], [8.3, 6.21, 16.172], [2.063, 4.139, 16.169], [2.062, 8.282, 16.186], [6.218, 4.128, 16.201], [6.218, 8.293, 16.184], [2.063, 2.057, 18.168], [2.061, 6.207, 18.174], [6.216, 2.051, 18.151], [6.219, 6.213, 18.146], [4.118, 4.13, 18.171], [4.124, 8.29, 18.171], [8.319, 4.133, 18.17], [8.312, 8.287, 18.171], [4.156, 2.054, 20.155], [4.16, 6.209, 20.151], [8.279, 2.054, 20.151], [8.275, 6.209, 20.153], [2.063, 4.131, 20.2], [2.063, 8.287, 20.195], [6.218, 4.132, 20.117], [6.218, 8.286, 20.123]]}}, {"contact_face": "(110)", "contact_strains_percent": [2.1, -3.8], "area_angstrom2": 69.1, "formula": "Al18As35In20Pb12Pd43", "electron_barrier_eV": 0.77, "hole_barrier_eV": 0.59, "interface_energy_J_per_m2": 0.44, "rough_electron_barriers_at_the_semiconductors_upper_and_lower_faces_from_the_field_in_its_middle_eV": [0.84, 0.7], "k_mesh": [4, 2, 1], "largest_force_eV_per_angstrom": 0.069, "relaxation_settled": true, "thickest_mixed_layer_angstrom": 2.6, "contact_atoms": 55, "contact_atoms_over_3.6_angstrom_from_the_semiconductors": 31, "structure_from_the_learned_potential": {"lattice_angstrom": [[4.156, 4.156, 0.0], [-8.311, 8.311, 0.0], [-3.674, 3.088, 40.159]], "species": ["Pd", "Pd", "Pd", "Pd", "Pd", "Pd", "Pd", "Pb", "Pb", "Pb", "Pd", "Pd", "Al", "As", "As", "Pd", "Pd", "Pd", "Pd", "Pd", "Pd", "As", "Pd", "In", "In", "In", "In", "As", "As", "As", "As", "Al", "Al", "Al", "Al", "As", "As", "As", "As", "In", "In", "In", "In", "As", "As", "As", "As", "Al", "Al", "Al", "Al", "As", "As", "As", "As", "In", "In", "In", "In", "As", "As", "As", "As", "Al", "Al", "Al", "Al", "As", "As", "As", "As", "In", "In", "In", "In", "As", "As", "As", "As", "Al", "Al", "Al", "Al", "As", "As", "As", "As", "In", "In", "In", "In", "Al", "Pd", "Pd", "Pd", "Pd", "Pd", "Pd", "Pb", "Pd", "Pb", "Pd", "Pd", "Pb", "Pd", "Pd", "Pd", "Pd", "Pd", "Pd", "Pb", "Pb", "Pb", "Pd", "Pd", "Pd", "Pd", "Pd", "Pd", "Pd", "Pd", "Pd", "Pb", "Pb", "Pb", "Pd", "Pd", "Pd"], "cartesian_positions_angstrom": [[-3.314, 5.812, -16.269], [-5.912, 8.349, -16.235], [-3.837, 10.367, -16.207], [-1.278, 7.844, -16.212], [-0.42, 2.9, -16.012], [1.686, 5.033, -16.01], [-3.01, 3.516, -14.767], [-0.87, 5.426, -14.72], [2.084, 2.554, -14.716], [-3.688, 8.03, -14.594], [0.116, 0.199, -14.623], [-5.688, 5.964, -14.443], [-1.341, 2.026, -13.698], [-4.25, 4.583, -12.948], [-6.749, 7.524, -12.806], [-4.337, 10.032, -12.442], [0.523, 6.21, -12.453], [0.966, 1.596, -12.422], [-2.261, 7.951, -12.223], [-1.952, 4.431, -12.177], [2.657, 4.206, -12.153], [0.334, 3.85, -11.577], [-4.917, 7.668, -11.117], [-2.389, 9.802, -10.344], [-1.957, 2.158, -10.309], [-1.99, 6.265, -10.219], [-6.042, 10.084, -10.125], [-4.244, 6.298, -8.795], [0.064, 2.036, -8.6], [0.094, 6.27, -8.613], [-4.096, 10.383, -8.437], [-0.011, 8.363, -7.322], [-4.17, 8.253, -7.226], [-0.004, 0.031, -7.184], [0.013, 4.168, -7.287], [-2.066, 8.304, -5.919], [-6.23, 8.305, -5.875], [2.057, 4.153, -5.891], [-2.084, 4.175, -5.944], [-2.078, 6.233, -4.298], [-6.233, 6.233, -4.298], [2.078, 2.078, -4.298], [2.078, 6.233, -4.298], [0.0, 6.233, -2.695], [-4.156, 6.233, -2.695], [-4.156, 10.389, -2.695], [0.0, 2.078, -2.695], [0.0, 8.311, -1.348], [-4.156, 8.311, -1.348], [0.0, 0.0, -1.348], [0.0, 4.156, -1.348], [-2.078, 8.311, 0.0], [-6.233, 8.311, 0.0], [2.078, 4.156, 0.0], [-2.078, 4.156, 0.0], [-2.078, 6.233, 1.603], [-6.233, 6.233, 1.603], [2.078, 2.078, 1.603], [2.078, 6.233, 1.603], [0.0, 6.233, 3.206], [-4.156, 6.233, 3.206], [-4.156, 10.389, 3.206], [0.0, 2.078, 3.206], [0.0, 8.311, 4.554], [-4.156, 8.311, 4.554], [0.0, 0.0, 4.554], [0.0, 4.156, 4.554], [-2.081, 8.304, 5.902], [-6.229, 8.315, 5.902], [2.078, 4.129, 5.915], [-2.079, 4.16, 5.904], [-6.231, 6.235, 7.488], [2.058, 6.228, 7.485], [-2.111, 6.232, 7.516], [-6.187, 10.367, 7.54], [-0.006, 2.023, 9.08], [-0.022, 6.282, 9.098], [-4.193, 6.252, 9.138], [-4.09, 10.324, 9.165], [0.01, 4.149, 10.333], [-8.251, 8.268, 10.464], [-0.086, 8.354, 10.496], [-4.109, 8.26, 10.582], [-2.081, 4.209, 11.651], [2.058, 4.026, 11.696], [-6.207, 8.554, 11.92], [-2.059, 8.191, 12.06], [1.906, 6.206, 13.09], [-2.519, 10.55, 13.417], [-1.723, 5.721, 13.771], [1.217, 2.763, 13.897], [-4.704, 8.477, 14.142], [-2.294, 8.165, 14.721], [-4.306, 6.146, 15.06], [-4.685, 10.722, 15.192], [0.621, 5.307, 15.199], [-1.213, 3.23, 15.208], [-6.885, 8.726, 15.29], [0.322, 7.791, 16.424], [-1.831, 5.738, 16.505], [3.102, 4.954, 16.599], [1.145, 2.885, 16.666], [-4.417, 8.38, 16.715], [-2.366, 10.441, 16.788], [-1.422, 3.275, 18.063], [0.654, 5.386, 18.069], [-1.998, 8.03, 18.124], [-6.888, 8.754, 18.161], [-4.104, 5.958, 18.159], [-4.791, 10.838, 18.161], [-1.716, 5.648, 19.578], [-4.447, 8.388, 19.621], [1.035, 2.907, 19.52], [0.357, 7.742, 19.596], [-2.362, 10.449, 19.65], [3.113, 4.982, 19.521], [0.686, 5.334, 21.012], [-2.03, 8.044, 21.125], [-4.815, 10.828, 21.025], [-1.392, 3.25, 21.012], [-4.107, 5.977, 21.141], [-6.888, 8.749, 21.018], [0.388, 7.702, 22.583], [-2.408, 10.507, 22.55], [3.128, 4.949, 22.409], [-1.692, 5.639, 22.592], [-4.457, 8.422, 22.581], [1.051, 2.884, 22.376]]}, "structure_relaxed_in_r2scan": {"lattice_angstrom": [[4.156, 4.156, 0.0], [-8.311, 8.311, 0.0], [-3.716, 3.093, 40.175]], "species": ["Pd", "Pd", "Pd", "Pd", "Pd", "Pd", "Pd", "Pb", "Pb", "Pb", "Pd", "Pd", "Al", "As", "As", "Pd", "Pd", "Pd", "Pd", "Pd", "Pd", "As", "Pd", "In", "In", "In", "In", "As", "As", "As", "As", "Al", "Al", "Al", "Al", "As", "As", "As", "As", "In", "In", "In", "In", "As", "As", "As", "As", "Al", "Al", "Al", "Al", "As", "As", "As", "As", "In", "In", "In", "In", "As", "As", "As", "As", "Al", "Al", "Al", "Al", "As", "As", "As", "As", "In", "In", "In", "In", "As", "As", "As", "As", "Al", "Al", "Al", "Al", "As", "As", "As", "As", "In", "In", "In", "In", "Al", "Pd", "Pd", "Pd", "Pd", "Pd", "Pd", "Pb", "Pd", "Pb", "Pd", "Pd", "Pb", "Pd", "Pd", "Pd", "Pd", "Pd", "Pd", "Pb", "Pb", "Pb", "Pd", "Pd", "Pd", "Pd", "Pd", "Pd", "Pd", "Pd", "Pd", "Pb", "Pb", "Pb", "Pd", "Pd", "Pd"], "cartesian_positions_angstrom": [[-3.259, 5.793, -16.273], [-5.91, 8.364, -16.232], [-3.807, 10.395, -16.239], [-1.224, 7.839, -16.226], [-0.38, 2.872, -16.039], [1.708, 5.019, -16.039], [-2.97, 3.508, -14.774], [-0.838, 5.429, -14.785], [2.139, 2.53, -14.794], [-3.62, 8.067, -14.68], [0.107, 0.234, -14.644], [-5.608, 5.975, -14.443], [-1.299, 2.072, -13.701], [-4.193, 4.602, -12.894], [-6.739, 7.536, -12.836], [-4.351, 10.09, -12.339], [0.522, 6.222, -12.469], [1.007, 1.625, -12.457], [-2.255, 8.01, -12.209], [-1.882, 4.336, -12.162], [2.688, 4.269, -12.217], [0.429, 3.869, -11.446], [-4.937, 7.732, -11.128], [-2.384, 9.849, -10.328], [-2.017, 2.157, -10.281], [-2.025, 6.257, -10.277], [-6.102, 10.067, -10.095], [-4.25, 6.264, -8.782], [0.012, 2.003, -8.578], [0.034, 6.265, -8.609], [-4.127, 10.382, -8.433], [-0.037, 8.353, -7.307], [-4.187, 8.24, -7.238], [-0.033, 0.01, -7.156], [-0.018, 4.157, -7.286], [-2.088, 8.302, -5.909], [-6.243, 8.303, -5.873], [2.026, 4.149, -5.885], [-2.106, 4.171, -5.936], [-2.078, 6.233, -4.298], [-6.233, 6.233, -4.298], [2.078, 2.078, -4.298], [2.078, 6.233, -4.298], [0.0, 6.233, -2.695], [-4.156, 6.233, -2.695], [-4.156, 10.389, -2.695], [0.0, 2.078, -2.695], [0.0, 8.311, -1.348], [-4.156, 8.311, -1.348], [0.0, 0.0, -1.348], [0.0, 4.156, -1.348], [-2.078, 8.311, 0.0], [-6.233, 8.311, 0.0], [2.078, 4.156, 0.0], [-2.078, 4.156, 0.0], [-2.078, 6.233, 1.603], [-6.233, 6.233, 1.603], [2.078, 2.078, 1.603], [2.078, 6.233, 1.603], [0.0, 6.233, 3.206], [-4.156, 6.233, 3.206], [-4.156, 10.389, 3.206], [0.0, 2.078, 3.206], [0.0, 8.311, 4.554], [-4.156, 8.311, 4.554], [0.0, 0.0, 4.554], [0.0, 4.156, 4.554], [-2.081, 8.307, 5.898], [-6.23, 8.321, 5.897], [2.078, 4.139, 5.909], [-2.079, 4.167, 5.897], [-6.235, 6.24, 7.489], [2.059, 6.238, 7.486], [-2.104, 6.235, 7.518], [-6.195, 10.377, 7.538], [-0.008, 2.038, 9.07], [-0.019, 6.294, 9.092], [-4.191, 6.256, 9.121], [-4.1, 10.342, 9.149], [0.015, 4.162, 10.332], [-8.255, 8.285, 10.457], [-0.09, 8.365, 10.498], [-4.125, 8.272, 10.566], [-2.082, 4.225, 11.632], [2.068, 4.039, 11.683], [-6.211, 8.545, 11.905], [-2.079, 8.205, 12.041], [1.935, 6.217, 13.103], [-2.496, 10.542, 13.421], [-1.736, 5.712, 13.773], [1.209, 2.764, 13.875], [-4.695, 8.477, 14.148], [-2.299, 8.149, 14.773], [-4.292, 6.145, 15.058], [-4.694, 10.708, 15.204], [0.612, 5.305, 15.207], [-1.2, 3.23, 15.224], [-6.87, 8.714, 15.284], [0.324, 7.783, 16.408], [-1.836, 5.709, 16.519], [3.104, 4.961, 16.582], [1.159, 2.867, 16.657], [-4.44, 8.388, 16.728], [-2.358, 10.455, 16.788], [-1.408, 3.247, 18.079], [0.677, 5.364, 18.08], [-1.997, 8.038, 18.092], [-6.915, 8.741, 18.179], [-4.119, 5.961, 18.177], [-4.79, 10.851, 18.176], [-1.714, 5.648, 19.543], [-4.451, 8.396, 19.602], [1.036, 2.896, 19.512], [0.363, 7.733, 19.578], [-2.373, 10.451, 19.655], [3.114, 4.97, 19.544], [0.688, 5.313, 21.012], [-2.038, 8.034, 21.094], [-4.828, 10.826, 21.057], [-1.382, 3.26, 21.015], [-4.113, 5.972, 21.129], [-6.876, 8.755, 21.04], [0.376, 7.696, 22.522], [-2.405, 10.503, 22.517], [3.134, 4.965, 22.409], [-1.702, 5.638, 22.562], [-4.449, 8.407, 22.574], [1.041, 2.887, 22.41]]}}], "notes_on_the_results": {"notes": ["in 1 of its 2 cells the two crystals have mixed, so the interface isn't abrupt: the barrier there is that of the mixed layer found, and not of the contact's own crystal and face, and the interface energy includes the heat of that reaction, as far as this thin cell and short search let it go", "the search could add or remove atoms at the chemical potentials given, as if from a reservoir, and the interface energy includes what that gained; had the two crystals been their only source, with pure elements left over or the alloy's proportions shifted, the same cells would give 0.71 J/m², or less if those elements reacted in turn", "along (001) this ordered alloy is a stack of pure planes, and the search tried only three of each face's four endings, so which parent compound's layer meets the contact, and a surplus of up to a plane, may come from that limit or from only a slight preference"]}, "run_times": ["structure search with the learned potential PET-MAD, 4 runs (110 to 140 atoms): 491 to 773 s each on 16 vCPUs (AMD EPYC).", "r²SCAN relaxation in our DFT code, 2 runs (128 atoms): 234 to 334 s each on 16 vCPUs (Intel Xeon).", "r²SCAN single point in our DFT code (128 atoms): 641 s on 16 vCPUs (AMD EPYC).", "r²SCAN single point in our DFT code (128 atoms): 116 s on 16 vCPUs (AMD EPYC)."]}